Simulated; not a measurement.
{"material": "amorphous Si₂₇Se₇₃", "nominal_atomic_percent": {"Se": 73.0, "Si": 27.0}, "how_its_cells_were_made": "A learned potential (a NEP) cooled 6 melts of about 100 atoms (starting temperature 1200 K) at 0.7 K/ps, under 0.3 GPa, and another, PET-MAD, annealed them. VASP, in r²SCAN+rVV10 without spin, then relaxed each glass's atoms and volume at 0 K. The melts were cooled under a load, which was chosen to bring six trial glasses near their measured densities. So fast a quench leaves more disorder than a real glass has, and the composition may really crystallise or unmix.", "cell": "Number 1 of 6. One cell's values scatter about the glass's.", "atoms_in_the_cell": {"Se": 73, "Si": 27}, "structure": {"method": "A learned potential's quench, last relaxed in r²SCAN+rVV10 by our DFT code.", "cubic_cell_side_angstrom": 14.686, "positions_angstrom": {"Se": [[6.5, 8.58, 0.58], [13.54, 7.11, 12.68], [8.5, 11.22, 10.97], [8.97, 7.87, 9.95], [11.73, 12.86, 1.57], [12.38, 6.19, 4.63], [3.85, 3.46, 2.76], [0.42, 8.78, 9.71], [9.27, 6.04, 3.37], [3.7, 7.13, 9.58], [4.45, 7.98, 3.69], [13.38, 3.33, 7.33], [13.94, 10.56, 13.88], [5.01, 11.25, 2.33], [4.17, 4.55, 4.83], [5.88, 2.7, 9.32], [4.7, 4.35, 14.41], [13.72, 12.85, 5.34], [0.36, 13.17, 11.19], [11.68, 1.49, 14.26], [10.37, 3.23, 10.95], [6.26, 9.73, 8.21], [0.85, 2.42, 7.92], [1.38, 7.36, 4.91], [11.06, 11.86, 7.77], [9.54, 4.58, 14.36], [13.21, 0.14, 8.51], [9.66, 1.28, 2.77], [5.72, 11.87, 13.31], [12.07, 9.78, 3.38], [0.01, 14.05, 14.43], [14.18, 12.72, 9.05], [4.17, 0.6, 14.26], [10.08, 8.24, 6.41], [13.54, 9.36, 6.52], [5.92, 8.49, 11.78], [4.91, 1.13, 6.14], [2.83, 12.6, 6.05], [11.59, 2.58, 2.98], [7.92, 9.64, 3.98], [2.01, 6.36, 1.09], [9.48, 14.59, 9.7], [9.42, 10.59, 14.67], [3.44, 10.97, 10.35], [10.43, 8.87, 13.36], [1.15, 1.27, 5.61], [2.77, 9.45, 7.12], [11.47, 13.01, 12.36], [1.68, 14.57, 3.23], [8.15, 2.69, 14.21], [0.18, 4.09, 3.52], [6.04, 13.51, 8.88], [2.71, 2.7, 11.65], [3.17, 9.6, 13.93], [5.72, 0.73, 12.44], [1.32, 2.61, 0.44], [6.93, 6.55, 6.12], [13.44, 1.04, 2.91], [12.15, 6.35, 9.2], [5.71, 4.63, 12.25], [7.09, 5.64, 2.48], [1.06, 10.69, 3.49], [12.72, 3.11, 11.15], [8.17, 0.8, 6.37], [8.58, 13.9, 14.49], [9.68, 5.14, 12.07], [1.13, 6.05, 6.9], [2.83, 0.34, 8.86], [12.14, 9.91, 10.46], [0.67, 5.13, 10.09], [10.57, 0.63, 6.25], [8.78, 11.9, 7.12], [14.56, 7.29, 1.64]], "Si": [[12.85, 0.07, 0.93], [3.22, 2.64, 13.88], [6.06, 9.23, 2.73], [5.01, 0.8, 8.38], [7.27, 9.4, 10.21], [1.18, 12.79, 4.46], [8.53, 7.61, 4.87], [4.98, 2.64, 11.41], [8.1, 13.91, 8.02], [10.48, 12.63, 14.39], [5.7, 6.16, 4.25], [2.87, 0.11, 6.55], [13.64, 12.66, 12.93], [9.98, 9.54, 11.08], [4.51, 10.27, 12.21], [4.14, 9.28, 8.94], [1.83, 4.26, 1.97], [13.78, 10.69, 4.66], [12.71, 9.21, 12.57], [12.01, 8.38, 5.17], [13.3, 4.37, 9.33], [14.47, 6.33, 3.7], [9.61, 1.2, 0.47], [11.08, 14.13, 8.14], [1.89, 7.69, 8.28], [5.1, 10.37, 0.25], [14.0, 6.94, 10.41]]}}, "density": {"method": "The volume that VASP's r²SCAN+rVV10 gave after the learned potential's quench.", "known_error": "It was about 4% under the measured density in 32 chalcogenide glasses and films.", "g_per_cm3": 3.42}, "thermal_conductivity": {"method": "Calculated by the harmonic theory of Allen and Feldman, in r²SCAN+rVV10 without spin, by our plane-wave PAW DFT code. That relaxed the cell's atoms again at its volume, to 0.003 eV/Å, and found its force constants by perturbation theory, at 300 eV and Γ. They were interpolated to 4×4×4 wavevectors, with the long-ranged forces of the Born charges. A mode's diffusivity sums its couplings to the others by the heat flux, and we gave that sum's delta function a Gaussian's standard deviation of 0.46 meV, which is four spacings of the lower half of the modes. The modes have Bose–Einstein statistics, and the structure is frozen at every temperature. Anharmonicity, the long free paths of sound waves, any electrons' heat and a film's interfaces are left out.", "known_error": "It usually reads low, and it failed its check on changes. For about 35 chalcogenide glasses and films at room temperature, it gave a median of about 0.75 of the measured value, and 0.6 to 1.15 for eight in ten. Most bulk selenides read about 0.7, as did Ge₂Sb₂Te₅, the best-measured film, while one laboratory's films and two Te-rich glasses mostly read high. It followed the changes among bulk Ge–Ga–Se glasses, but among like tellurides it did worse than assuming none. Other temperatures are unchecked, and many such glasses soften or crystallise below 600 K.", "at_300_k_w_per_m_k": 0.129, "along_x_y_and_z_at_300_k_w_per_m_k": [0.159, 0.117, 0.11], "by_temperature_w_per_m_k": {"100 K": 0.105, "150 K": 0.115, "200 K": 0.122, "250 K": 0.126, "300 K": 0.129, "400 K": 0.132, "500 K": 0.134, "600 K": 0.135}}, "dielectric_response": {"method": "Perturbation theory in r²SCAN+rVV10 by our DFT code, on one shifted k-point, with the ions' part from the harmonic modes at Γ. One soft mode can dominate that part in a cell.", "known_error": "These weren't checked against measurements, and defect levels in a quenched cell's gap can inflate them. In 99 chalcogenide cells the electronic constant was a median 6% above that of a method in VASP, and the static one 9%.", "electronic_dielectric_constant": 4.91, "static_dielectric_constant": 6.56, "mean_born_charges_e": {"Se": -0.79, "Si": 2.14}}, "run_times": ["r²SCAN+rVV10 relaxation, perturbation theory with a field and Allen–Feldman sums in our DFT code (100 atoms): 1,034 s on 16 vCPUs (AMD EPYC)."]}